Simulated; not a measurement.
{"formula": "BaCa2Mg2", "space_group": "P4/mbm", "property": "Bader charges", "method": {"name": "r²SCAN, with Bader's analysis of the density", "program": "our DFT code", "known_error": "In our tests on over 100 crystals, our DFT code's and VASP's mean charges of an element differed by 0.01 e in the median, and by about 0.3 e at most, in perchlorates, where our DFT code's match a calculation with all the electrons."}, "notes": ["A Bader charge is not an oxidation state: in a salt it's usually smaller, and in an alloy it also counts how the atoms share the space.", "Our own script averages the atoms' charges, and gives any maximum of the density on a bond between two like atoms of a non-metal or metalloid to those atoms.", "Electrons between the atoms, as in an electride, count as an atom's unless the density has a maximum there."], "values": {"mean_charges_e": {"Ba": 0.85, "Ca": 1.1, "Mg": -1.53}, "mean_basin_volumes_Å3": {"Ba": 37.1, "Ca": 20.2, "Mg": 52.5}}, "structure": {"cell": {"a": 9.867, "c": 3.75}, "sites": [["Ba", "2a", 0, 0, 0], ["Ca", "4g", 0.129, 0.629, 0], ["Mg", "4h", 0.3352, 0.8352, 0.5]], "relaxed_in": "r²SCAN", "starting_structure": "a calculated one from the Alexandria database"}, "ground_state": {"method": "r²SCAN", "program": "our DFT code", "energy_above_hull_meV_per_atom": 48, "magnetic_order": "none"}, "run_times": {"this_property": ["Our DFT code, r²SCAN single point with Bader charges (10 atoms, 252 k-points): 49 s on 4 vCPUs (Intel Xeon)."]}}